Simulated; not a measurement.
{"formula": "Sc2CrAuC", "space_group": "P4/mmm", "property": "magnetic ground state among collinear orders", "method": {"name": "r²SCAN", "program": "dft", "known_error": "On metals of V to Ni other than oxides and halides in our tests, it told rightly whether a magnet has a net moment or is an antiferromagnet in 82 of 96, made strong magnets' net moments 14% too large on average, and gave moments to 13 of 22 that have no magnetic order. Its competing phases and elements may have used any of our builds. Put on one zero, their energies agreed within 0.13 meV per atom in nine of ten, but about one magnetic run in fifty ended in another state."}, "notes": ["The moments are spins alone, and a site's is that within a sphere whose radius is about 0.4 of its atom's shortest bond.", "The values with spin–orbit coupling rest on a further run, with no atom moved and the spins started along c. All the others leave it out.", "The polarisation is averaged over about 0.1 eV.", "Moments that are too large can reverse the polarisation's sign, as they do in iron.", "r²SCAN puts the magnetic metals Cr, Fe and Co too low in energy beside many of their compounds, so one that has been made can seem unstable, most of all where that element is among its competing phases.", "In our tests r²SCAN made most magnetic metals' net moments too large, a few by over half. A weak moment can be several times too large, and even a large one may not be real."], "caution": "Some of these results are doubtful; see the notes after them.", "structure": {"cell": {"a": 4.574, "c": 3.855}, "sites": [["Sc", "2e", 0, 0.5, 0.5], ["Cr", "1a", 0, 0, 0], ["Au", "1c", 0.5, 0.5, 0], ["C", "1b", 0, 0, 0.5]], "relaxed_in": "r²SCAN", "starting_structure": "a calculated one from the Alexandria database"}, "values": {"magnetic_order": "ferromagnetic", "kind_of_order_is_decided_in_this_method": true, "net_moment_μB_per_formula_unit": 2.46, "magnetisation_T": 0.35, "site_moments_μB": {"Sc": -0.04, "Cr": 2.21, "C": -0.17}, "spin_polarisation_at_fermi_level_percent": 30, "with_spin_orbit": {"sizes_of_spin_moments_μB": {"Cr": 2.21, "C": 0.17}, "net_spin_moment_μB_per_formula_unit": 2.4}, "without_it_on_the_same_k_points": {"sizes_of_spin_moments_μB": {"Cr": 2.21, "C": 0.17}, "net_spin_moment_μB_per_formula_unit": 2.43}, "list_of_orders": [{"order": "parallel spins", "energy_meV_per_magnetic_atom": 0}, {"order": "spins opposed in none of the Cr–Cr pairs at 3.86 Å and 1/4 at 4.57 Å", "energy_meV_per_magnetic_atom": 32}, {"order": "spins opposed in none of the Cr–Cr pairs at 3.86 Å and all at 4.57 Å", "energy_meV_per_magnetic_atom": 60}, {"order": "spins opposed in all of the Cr–Cr pairs at 3.86 Å and half at 4.57 Å", "energy_meV_per_magnetic_atom": 80}]}, "ground_state": {"method": "r²SCAN", "program": "dft", "energy_above_hull_meV_per_atom": 21}, "notes_on_the_results": {"notes": ["By their coarse meshes of k-points, the list's energies can be several meV off.", "This is the lowest state found from eight collinear starts. The list's distances and energies, per Cr, are from rougher runs with fewer k-points, on the structure relaxed from parallel spins. With the two compared states relaxed and with the full k-points, the best other state (spins opposed in all of the pairs at 3.86 Å and half at 4.57 Å) lies 4.0 meV per Cr higher. The list leaves out further states, from +91 up.", "The best other state, which lay at +80 meV per Cr in the rougher runs, has relaxed into a structure that differs from the ground state's by a strain of up to 3.1%. A start with parallel spins that is relaxed from there reaches no clearly lower form."]}}